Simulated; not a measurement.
{"formula": "BaYSi4N7", "space_group": "P6_3mc", "property": "effective masses", "method": {"name": "r²SCAN without spin–orbit coupling or phonons, as the bare bands' conductivity masses, averaged over each edge's carriers at 300 K", "program": "The DFT code and BoltzTraP2 26.3.1", "known_error": "In our tests against HSE06 with spin–orbit coupling, r²SCAN's mean masses were 8% off for the electrons of 12 semiconductors and 13% off for the holes of nine, which were mostly too light."}, "notes": ["A carrier's mass is the harmonic mean over directions.", "The distance to the next band is the least at one k-point, among the states within 0.1 eV of the edge.", "The remaining notes are on the crystal's structure and ground state.", "The gap in r²SCAN is typically 20 to 30% too narrow, by our tests."], "values": {"electron_mass_mₑ": 0.51, "electron_masses_by_direction_mₑ": {"in the ab plane": 0.46, "along c": 0.65}, "electron_density_of_states_mass_mₑ": 0.5, "effective_density_of_conduction_states_at_300_K_per_cm3": 8.9e+18, "conduction_bottom_at": "Γ", "distance_to_the_next_conduction_band_eV": 0.11, "hole_mass_mₑ": 2.0, "hole_masses_by_direction_mₑ": {"in the ab plane": 6.7, "along c": 0.82}, "hole_density_of_states_mass_mₑ": 5.3, "effective_density_of_valence_states_at_300_K_per_cm3": 3.1e+20, "valence_top_at": "M", "distance_to_the_next_valence_band_eV": 0.31}, "structure": {"cell": {"a": 6.058, "c": 9.87}, "sites": [["Ba", "2b", "1/3", "2/3", 0], ["Y", "2b", "1/3", "2/3", 0.3733], ["Si", "2a", 0, 0, 0.4516], ["Si", "6c", 0.1742, 0.8258, 0.6832], ["N", "2a", 0, 0, 0.2605], ["N", "6c", 0.1524, 0.8476, 0.5113], ["N", "6c", 0.4874, 0.5126, 0.7355]], "relaxed_in": "r²SCAN", "starting_structure": "a calculated one from the Materials Project"}, "ground_state": {"method": "r²SCAN", "program": "dft", "energy_above_hull_meV_per_atom": 0, "magnetic_order": "none"}, "run_times": {"this_property": ["r²SCAN single point with band energies, 5 runs (26 atoms, 48 k-points): from 10 s (bands at 24 k-points) to 65 s (bands at 320 k-points) on 16 vCPUs (AMD EPYC), summing to 2.8 min.", "BoltzTraP2, band interpolation and Boltzmann transport (26 atoms, 7 bands, 327 irreducible k-points): 5 s on 4 vCPUs (AMD EPYC).", "Together these used 45 vCPU-minutes."]}}